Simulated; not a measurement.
{"formula": "Pd4Au3In", "space_group": "I4/mmm", "property": "phonon-limited electrical resistivity", "method": {"name": "Harmonic phonons and their coupling to the electrons by linear response in PBEsol, with spin–orbit coupling, and then the Boltzmann equation, whose result our own script scales to the converged plasma energy", "program": "dft", "known_error": "In our tests on 16 heavy metals it gave 0.6 to 1.3 times the measured resistivities, and typically 0.85 times."}, "notes": ["The mesh of phonons stands for a supercell 12 Å wide. The electrons' smearing of 0.4 eV, with which the phonons were calculated, can hide a weak charge-density wave. For the sums over the Fermi surface, the phonons and their coupling were interpolated onto a much denser mesh.", "The resistivity that is given without an axis is the inverse of the conductivity's mean over directions, the mean free path is a mean too, and the plasma energy a root mean square.", "In our tests on 19 superconductors, which were without spin–orbit coupling, λ in PBEsol missed the value inferred from experiment by a factor of 1.4 on average.", "It's in PBEsol since we don't run r²SCAN's linear response with spin–orbit coupling."], "caution": "Some of these results are doubtful; see the notes after them.", "structure": {"cell": {"a": 4.227, "c": 14.701}, "sites": [["Pd", "8g", 0, 0.5, 0.1237], ["Au", "2a", 0, 0, 0], ["Au", "4e", 0, 0, 0.2491], ["In", "2b", 0, 0, 0.5]], "relaxed_in": "r²SCAN", "starting_structure": "a calculated one from the Alexandria database"}, "values": {"resistivity_300K_microohm_cm": 5.6, "resistivity_by_axis_300K_microohm_cm": {"a": 5.5, "c": 5.7}, "resistivity_rise_300K_percent_per_K": 0.35, "resistivity_77K_microohm_cm": 1.1, "resistivity_of_8nm_wire_along_best_of_three_axes_300K_microohm_cm": 34, "current_weighted_mean_free_path_300K_nm": 43, "drude_lifetime_300K_fs": 56, "electronic_thermal_conductivity_by_wiedemann_franz_300K_W_per_m_K": 130, "plasma_energy_eV": 4.0, "plasma_energy_by_axis_eV": {"a": 3.9, "c": 4.1}, "root_mean_square_fermi_speed_1e6_m_per_s": 0.72, "states_of_both_spins_at_fermi_level_per_eV_per_atom": 0.18, "electron_phonon_coupling_lambda": 0.08, "transport_electron_phonon_coupling": 0.07, "phonon_energy_below_which_half_of_the_transport_coupling_lies_meV": 12, "phonon_energy_below_which_half_of_the_resistivity_at_77K_lies_meV": 11}, "ground_state": {"method": "r²SCAN", "program": "dft", "energy_above_hull_meV_per_atom": 0, "magnetic_order": "none"}, "notes_on_the_results": {"notes": ["The values aren't for the structure given, but for the one to which it relaxes again in PBEsol without spin–orbit coupling, where its volume is 2.6% smaller.", "In μΩ cm, the resistivity is 1207 times the transport coupling, λ_tr, over the square of the plasma energy in eV, times 0.98 for how fully 300 K excites the phonons, and times 1.00 for the rest: the current favours the states that scatter least, and the bands change within kT of the Fermi level. The rise with temperature and the value at 77 K are by Ziman's formula, which at 77 K lay 10 to 80% above the full Boltzmann equation in our tests.", "The wire is a square one along a, the best of three directions at right angles, whose walls scatter every electron diffusely. Wires in other directions may differ: in our two tests on cubic metals, they gave up to 7% more in NiAl, and about twice as much in ReO₃.", "The mean free path isn't scaled to the converged plasma energy, and its convergence with the mesh for the Fermi surface wasn't checked. With an eighth of the points on the mesh for the Fermi surface, the resistivity comes out within 1%, and changes by up to 2% along single directions, and the wire's differs by 1%. The full mesh's density of states is within 3% of the converged one. The phonons' own mesh wasn't refined. The phonons were calculated directly at none of the wavevectors that would double the primitive cell, so an instability there could be missed."]}, "run_times": {"this_property": ["PBEsol single point, 2 runs (8 atoms): 8 s (64 k-points) and 20 s (800 k-points) on 4 vCPUs (Intel Xeon).", "PBEsol relaxation (8 atoms, 400 k-points, 6 steps): 22 s on 4 vCPUs (Intel Xeon).", "PBEsol+SOC DFPT electron–phonon coupling with its ground state, Boltzmann resistivity and Eliashberg equations (8 atoms, 243 k-points, 9-point q-mesh, 4,608-point fine k- and q-mesh): 2.1 h on 60 vCPUs (Intel Xeon).", "Together these used 125 vCPU-hours."]}}